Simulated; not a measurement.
{"step": "NH2NH* → NHNH* + H*", "face": "Mo(321)", "about": "Part of a network of reactions for the thermal atomic layer deposition of Mo on itself. The slab was cut from the crystal at rev-vdW-DF2's lattice (a = 3.149 Å), and is 8.2 Å thick, with its lowest 45% of atoms held. It has narrow (110) terraces, between close-packed steps. In rev-vdW-DF2's tests of this slab with Cl, CO and an adatom, a finer k-mesh than the energies' moved an energy of adsorption by up to 0.02 eV (0.9%), a wider cell (where the site was the same) by 0.010 eV (0.5%), and more held layers by 0.007 eV (0.4%), where the percentages are of those energies' mean size.", "method": "Plane-wave PAW DFT in our DFT code. rev-vdW-DF2 made the structures and vibrations, from starts that learned potentials proposed, and r²SCAN+rVV10, optB88-vdW and RPBE are single points on those structures. optB88-vdW is close kin to rev-vdW-DF2, so their agreement shows little, and RPBE has no dispersion, so it binds large fragments too weakly. A star marks what is adsorbed. Each fragment is alone in its cell on a clean face, where a film that grows is crowded and rough. Energies are electronic, with no zero-point energy unless they say so. The slab is Mo66, with its lowest 30 atoms held, in a cell of 1.11 nm² by 25 Å, with a dipole correction. Its k-mesh is 2×2 shifted for structures and 3×3 for energies, which are extrapolated from a Gaussian smearing of 0.2 eV. Each energy had a search for lower electronic states. rev-vdW-DF2's also tested for a magnet, and the other methods have spin only where it found one. Wavenumbers are with the slab held still, so by the reduced mass the stretch of a bond to one of its atoms is too low, by up to about half where that atom is much the lighter. Reactants and products are each at their lowest found, and apart, from runs that aren't among those timed here. Atoms count as bonded within 1.22 times the sum of their covalent radii plus 0.1 Å, and hollows of different stacking aren't told apart.", "search": "The learned potential PET-MAD began 18 scans and 40 guesses with the bonds half made, and refined the lowest, which it also tried at 24 other places. Another learned potential climbed from 32 copies of the lowest tops. DFT tried 3 of the lowest paths, and a lower one may exist. Moves between sites and conformers are taken to be faster than the step. One calculator jumped between all these structures, which is the likely cause of any warning on its trajectory's energy.", "known_errors": ["Against 15 barriers of small molecules on Ru, Rh, Ir and NiAl, derived from measurements (three are those of functionals that match molecular beams, one of them RPBE), the mean absolute error was 0.41 eV (46% of the mean size) in rev-vdW-DF2, 0.50 (55%) in r²SCAN+rVV10, 0.35 (39%) in optB88-vdW and 0.16 (18%) in RPBE. On average rev-vdW-DF2 put the 7 from the gas 0.56 eV (77%) too low, the 5 splittings on the surface 0.29 eV (31%) too low and the 3 recombinations 0.28 eV (22%) too high. In rev-vdW-DF2, 29 differences between them of over 0.2 eV (0.87 on average) were 58% off, and 86% had the right sign. So rev-vdW-DF2 missed our pass mark (0.2 eV and 25%, with differences under 50% off and 85% right in sign). RPBE met it. Trends between faces are barely tested. No measured case had a halogen, a precursor or a large ligand, or was on Mo or a silicide.", "A random 162 steps were searched again on PET-MAD alone, about three times as hard and from another seed. In rev-vdW-DF2 its top was over 0.1 eV lower (about 14% of a typical barrier) in 24, and that much higher in 11. Only 10 of the lower ones were converged saddles that lead to the products, and those were at most 0.5 eV lower.", "As a test of the program alone, VASP made r²SCAN+rVV10 single points on the same structures for 1099 steps of smaller fragments without spin. Its barriers differed from our DFT code's by a mean 0.004 eV (0.6% of their mean size), and by at most 0.03."], "outcome": "The top is a saddle that was converged on DFT's forces, with a negative curvature along its mode. DFT relaxations from its two sides gave the structures before and after it. Those could stop at 0.05 eV/Å, so either may be a shelf and no true minimum.", "top_above_the_reactants_eV": {"rev-vdW-DF2": 0.8, "r²SCAN+rVV10": 0.83, "optB88-vdW": 0.88, "RPBE": 0.94, "range": "0.14 eV, 16% of their mean size (0.08 eV without RPBE)"}, "reaction_energy_eV": {"rev-vdW-DF2": -0.76, "r²SCAN+rVV10": -0.84, "optB88-vdW": -0.76, "RPBE": -0.65, "range": "0.19 eV, 25% of their mean size (0.08 eV without RPBE)", "signs": "agree"}, "rates": {"about": "By transition-state theory, at kT/h over the highest in free energy of the top and the two sides, with no tunnelling, diffusion or count of equivalent paths. Where two fragments meet, a constant is per site, and is to be multiplied by both coverages. The adsorbate's atoms vibrate harmonically on a rigid slab, with imaginary modes and those under 50 cm⁻¹ raised to that, which understates the entropy of what is loosely bound.", "°C": [200, 300, 400], "forward": {"rev-vdW-DF2_zero_point_change_to_the_top_eV": -0.23, "rev-vdW-DF2_prefactor_over_the_top_at_300_°C_per_s": "9.6e+12", "log10_rate_constant_per_s": {"rev-vdW-DF2": [6.8, 8.0, 8.8], "r²SCAN+rVV10": [6.5, 7.7, 8.6], "optB88-vdW": [6.0, 7.3, 8.2], "RPBE": [5.3, 6.7, 7.7], "range": [1.5, 1.3, 1.1], "range_without_RPBE": [0.8, 0.7, 0.6]}}, "backward": {"rev-vdW-DF2_zero_point_change_to_the_top_eV": -0.04, "rev-vdW-DF2_prefactor_over_the_top_at_300_°C_per_s": "9.7e+12", "log10_rate_constant_per_s": {"rev-vdW-DF2": [-3.2, -0.3, 1.7], "r²SCAN+rVV10": [-4.4, -1.3, 0.8], "optB88-vdW": [-4.1, -1.1, 1.1], "RPBE": [-3.5, -0.6, 1.5], "range": [1.2, 1.0, 0.9], "range_without_RPBE": [1.2, 1.0, 0.9]}}}, "in_rev-vdW-DF2": {"apart": {"NH2NH*": "N to 2 Mo; N to 1 Mo", "H*": "H to 2 Mo", "NHNH*": "N to 3 Mo; N to 2 Mo"}, "along_the_path": {"before": {"eV_against_the_top_on_the_structures_mesh": -0.76, "parting_N3–H5_Å": 1.03, "bonded": "N to 2 Mo; N to 1 Mo"}, "top": {"eV_against_the_top_on_the_structures_mesh": 0.0, "parting_N3–H5_Å": 1.35, "bonded": "N to 2 Mo (×2); H to 1 Mo"}, "after": {"eV_against_the_top_on_the_structures_mesh": -0.85, "parting_N3–H5_Å": 2.2, "bonded": "N to 2 Mo (×2); H to 3 Mo"}}, "at_the_top": {"bonds_to_the_slab_Å": {"N1–Mo(s)": [2.12, 2.23], "N3–Mo(s)": [2.16, 2.4], "H5–Mo(s)": [2.06]}, "own_bonds_Å": {"N1–H2": 1.02, "N1–N3": 1.43, "N3–H4": 1.03, "N3–H5": 1.35}, "bader_charge_e": -0.8, "bader_charges_e": {"N1": -0.83, "H2": 0.38, "N3": -0.75, "H4": 0.37, "H5": 0.03}, "work_function_eV": {"clean": 4.45, "with_it": 3.99}, "d_band_centre_of_the_bonded_atoms_when_clean_eV": -0.18, "largest_move_of_a_slab_atom_Å": 0.17, "wavenumbers_cm-1": "1272i 192 259 266 421 469 547 590 850 950 1116 1215 1340 3266 3358", "structure_Å": "N1 0.00 0.00 1.51; H2 -0.05 -0.02 2.54; N3 0.21 1.31 1.00; H4 0.04 2.08 1.66; H5 1.38 1.65 0.43; Mo(s) -1.62 0.59 0.10; Mo(s) 0.49 -1.44 0.04; Mo(s) 0.49 1.28 -1.39"}}, "run_times": ["a search for a fragment's poses with the learned potential PET-MAD (71 atoms): 134 s on 16 vCPUs (AMD EPYC).", "a search for a step's saddles with the learned potential PET-MAD (71 atoms): 641 s on 16 vCPUs (AMD EPYC).", "rev-vdW-DF2 search for a saddle and its ends in our DFT code, with the learned potential PET-MAD choosing the steps (71 atoms): 857 s on 16 vCPUs (AMD EPYC).", "rev-vdW-DF2 relaxation of a slab in our DFT code (66 atoms): 29 s on 16 vCPUs (AMD EPYC).", "rev-vdW-DF2 single point on a slab in our DFT code, with a search for lower electronic states, 3 runs (66 to 71 atoms): 16 to 469 s each on 16 vCPUs (AMD EPYC).", "r²SCAN+rVV10 single point on a slab in our DFT code, with a search for lower electronic states, 2 runs (66 to 71 atoms): 117 to 247 s each on 16 vCPUs (AMD EPYC).", "optB88-vdW single point on a slab in our DFT code, with a search for lower electronic states, 2 runs (66 to 71 atoms): 36 to 80 s each on 16 vCPUs (AMD EPYC).", "RPBE single point on a slab in our DFT code, with a search for lower electronic states, 2 runs (66 to 71 atoms): 34 to 60 s each on 16 vCPUs (AMD EPYC).", "searches for saddles and their ends with a learned potential, and not DFT (71 atoms): 14 s on one shared H100.", "rev-vdW-DF2 force constants of an adsorbate by finite differences in our DFT code (71 atoms): 714 s on 16 vCPUs (AMD EPYC)."]}